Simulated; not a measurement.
{"formula": "HgBeTe2", "space_group": "I-42d", "property": "surface energy and band edges", "of": {"face": "(1 0 1)", "terminations": ["half a plane of Hg, with Te at 0.68 Å beneath it as cut", "half a plane of Hg, with Te at 0.96 Å beneath it as cut"]}, "method": {"name": "r²SCAN+rVV10 on a slab, with HSE06 for the band edges that are marked so", "program": "dft", "known_error": "In our tests on ten faces, ionisation energies were on average 0.4 eV off in HSE06 and 0.8 in r²SCAN, and up to 1.1 and 1.7 too low (MgO), and seven faces' affinities 0.3 and 0.4 eV off on average, and up to 0.9 and 1.2; the surface energy is untested."}, "notes": ["The band edges are the crystal's own, and leave out the face's states in the gap, which either side may hold.", "The cut leaves half of one plane on each side, and a face that ends in a whole plane can have very different values.", "The cut breaks 7.4 Hg–Te (2.82 Å) and 2.5 Be–Te (2.45 Å) bonds per nm², for the two new faces together.", "The slab's two sides differ, so its energy and stress are their means, and any pair of numbers is in the order of the terminations.", "The slab is bare and stoichiometric. A learned potential (PET-OMat) chose its cut and starting positions, from which r²SCAN+rVV10 relaxed it, with its middle held. A reconstruction may have been missed.", "The remaining notes are on the crystal's structure and ground state.", "The gap in r²SCAN+rVV10 is typically 20 to 30% too narrow, by our tests.", "With spin–orbit coupling a gap in r²SCAN+rVV10 is usually too narrow, so it needn't be nearer the real one than the gap without."], "caution": "Some of these results are doubtful; see the notes after them.", "values": {"mean_surface_energy_J_per_m2": 0.55, "ionisation_energy_eV": [5.29, 5.31], "electron_affinity_eV": [3.83, 3.85], "ionisation_energy_hse06_eV": [5.49, 5.53], "electron_affinity_hse06_eV": [3.58, 3.62], "filled_surface_states_above_valence_top_eV": 0.39, "mean_tensile_surface_stress_averaged_over_directions_N_per_m": 0.0, "outer_atoms_move_out_from_slab_middle_A": [{"Hg": -1.01}, {"Hg": -1.04}]}, "structure": {"cell": {"a": 6.127, "c": 11.804}, "sites": [["Hg", "4a", 0, 0, 0], ["Be", "4b", 0, 0, 0.5], ["Te", "8d", 0.3021, 0.25, 0.125]], "relaxed_in": "r²SCAN+rVV10", "starting_structure": "a calculated one from the Alexandria database", "slab": {"atoms": 64, "thickness_A": 21.8, "surface_cell": {"a": 7.32, "b": 11.34, "gamma": 101.2}}}, "ground_state": {"method": "r²SCAN+rVV10", "program": "dft", "energy_above_hull_meV_per_atom": 13, "magnetic_order": "none"}, "notes_on_the_results": {"notes": ["Relaxing moves Hg atoms by up to 1.1 Å, so the values are of a face that has rearranged, and may no longer end as it was cut.", "The values leave out spin–orbit coupling, which takes the crystal's gap from 1.45 to 1.18 eV, and can move both band edges.", "Another cut of this face gives 0.55 J/m², as the mean of its two sides.", "Another cut of this face gives 0.56 J/m²."]}, "run_times": {"this_property": ["The learned potential PET-OMat, first guess at the structure, which DFT may not use (8 atoms): 8 s on 4 vCPUs (AMD EPYC).", "The learned potential PET-OMat, screening and relaxations of candidate slabs, 3 runs (at most 128 atoms): from 49 s (1 face) to 4.9 min (13 faces) on 16 vCPUs, summing to 7.1 min.", "r²SCAN+rVV10 relaxation in a fixed cell (24 atoms, 9 k-points, cell with vacuum, 4 steps): 1.8 min on 4 vCPUs (Intel Xeon Platinum 8259CL).", "r²SCAN+rVV10 relaxation in a fixed cell, 9 runs (cell with vacuum): from 33 s (40 atoms, 3 k-points, 5 steps) to 2.4 min (64 atoms, 8 k-points, 6 steps) on 16 vCPUs (AMD EPYC), summing to 13 min.", "r²SCAN+rVV10 single point, 8 runs: from 6 s (8 atoms, 54 k-points) to 92 s (24 atoms, 9 k-points, cell with vacuum) on 4 vCPUs, summing to 5.9 min.", "r²SCAN+rVV10 single point, 19 runs: from 22 s (48 atoms, 4 k-points, cell with vacuum) to 5.3 min (64 atoms, 40 k-points, cell with vacuum) on 16 vCPUs (AMD EPYC), summing to 28 min.", "r²SCAN+rVV10 single point with band energies, 5 runs (cell with vacuum): from 82 s (40 atoms, 9 k-points, bands at 20 k-points) to 3.1 min (64 atoms, 12 k-points, bands at 17 k-points) on 16 vCPUs (AMD EPYC), summing to 12 min.", "r²SCAN+rVV10 single point with band energies, 2 runs (8 atoms, bands at 1 k-point): 9 s (32 k-points) and 10 s (75 k-points) on 4 vCPUs (AMD EPYC).", "HSE06 single point with band energies (8 atoms, 75 k-points, bands at 3 k-points): 37 s on 16 vCPUs (AMD EPYC).", "HSE06 single point, 2 runs (cell with vacuum): 7.3 min (24 atoms, 4 k-points) and 28 min (40 atoms, 2 k-points) on 16 vCPUs (AMD EPYC).", "HSE06 single point, 3 runs (48 atoms, cell with vacuum): from 11 min (2 k-points) to 34 min (6 k-points) on 32 vCPUs (AMD EPYC), summing to 71 min.", "Together these used 64 vCPU-hours.", "These runs were for 6 cuts of its faces together."]}}